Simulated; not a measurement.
{"formula": "C28H28CuN2O8", "space_group": "P-1", "property": "magnetic ground state among collinear orders", "method": {"name": "r²SCAN+rVV10", "program": "dft", "known_error": "On insulators without a U in our tests, it told rightly whether a magnet has a net moment or is an antiferromagnet in 124 of 135, missed measured ordered moments by 0.4 μB on average, and gave an order to 9 of 22 that really have none. Its competing phases and elements may have used one too. Put on one zero, their energies agreed within 0.13 meV per atom in nine of ten, but about one magnetic run in fifty ended in another state."}, "notes": ["The moments are spins alone, and a site's is that within a sphere whose radius is about 0.4 of its atom's shortest bond.", "A label such as O1 counts that element's sites, in the structure's order.", "r²SCAN binds monovalent Cu in oxides too weakly against divalent Cu and the metal, by about 0.1 eV for each Cu atom in our test against measurement. So it makes Cu₂O unstable against CuO and Cu, though the real one is stable.", "Without a U, the gap in r²SCAN+rVV10 of a compound with moments on an open d shell can be several times too narrow."], "caution": "Some of these results are doubtful; see the notes after them.", "structure": {"cell": {"a": 7.532, "b": 7.584, "c": 11.101, "alpha": 83.39, "beta": 77.68, "gamma": 88.39}, "sites": [["N", "2i", 0.1464, 0.7794, 0.9754], ["H", "2i", 0.0366, 0.6533, 0.1486], ["H", "2i", 0.0983, 0.6446, 0.6828], ["H", "2i", 0.141, 0.1895, 0.6285], ["H", "2i", 0.2014, 0.5021, 0.356], ["H", "2i", 0.1897, 0.3632, 0.1073], ["H", "2i", 0.2769, 0.2896, 0.3155], ["H", "2i", 0.2696, 0.8871, 0.7997], ["H", "2i", 0.3185, 0.3633, 0.4524], ["H", "2i", 0.3177, 0.1035, 1.0215], ["H", "2i", 0.388, 0.7902, 0.571], ["H", "2i", 0.4351, 0.6088, 0.7443], ["H", "2i", 0.444, 0.2937, 0.7848], ["H", "2i", 0.4303, 0.9979, 0.2663], ["H", "2i", 0.4561, 0.7231, 0.0848], ["Cu", "1a", 0, 0, 0], ["C", "2i", 0.0258, 0.1989, 0.5837], ["C", "2i", 0.0432, 0.2843, 0.4647], ["C", "2i", 0.1091, 0.7107, 0.5894], ["C", "2i", 0.1271, 0.6367, 0.0606], ["C", "2i", 0.1378, 0.8802, 0.3508], ["C", "2i", 0.1519, 0.9686, 0.2235], ["C", "2i", 0.2196, 0.3645, 0.3934], ["C", "2i", 0.2134, 0.4769, 0.0372], ["C", "2i", 0.2587, 0.7687, 0.8652], ["C", "2i", 0.2718, 0.7891, 0.528], ["C", "2i", 0.2885, 0.8748, 0.4078], ["C", "2i", 0.3247, 0.4622, 0.9211], ["C", "2i", 0.3494, 0.6133, 0.8356], ["C", "2i", 0.4134, 0.2899, 0.8859], ["O", "2i", 0.0126, 0.9687, 0.1761], ["O", "2i", 0.3039, 0.1404, 0.9353], ["O", "2i", 0.3028, 0.0385, 0.1674], ["O", "2i", 0.4489, 0.9491, 0.3503]], "relaxed_in": "r²SCAN+rVV10", "starting_structure": "a measured one from the Crystallography Open Database"}, "values": {"magnetic_order": "ferromagnetic", "kind_of_order_is_decided_in_this_method": false, "net_moment_μB_per_formula_unit": 1.0, "magnetisation_T": 0.019, "site_moments_μB": {"N": 0.05, "Cu": 0.67, "O1": 0.06}}, "ground_state": {"method": "r²SCAN+rVV10", "program": "dft", "energy_above_hull_meV_per_atom": 183}, "notes_on_the_results": {"notes": ["The magnetic order is undecided, since the lowest states are too close to rank with confidence. One of them has opposed spins and no net moment, and the values are for another. The spins lie 7.5 Å or more apart and hardly couple, so they would be paramagnetic at all but the lowest temperatures.", "This is the lowest state found from nine collinear starts. With the full k-points, and relaxed only where that promised a gain, the best other state, in which the share of Cu–Cu pairs that are opposed is all at 7.53 Å, all at 7.58 Å and none at 11.10 Å, lies within 0.1 meV per Cu of it."]}}